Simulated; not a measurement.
{"material": "amorphous SiO₂/largely crystalline HfO₂ with an oxide layer of 75% Sn and 25% Mo", "family": "dipole layers between amorphous silica and largely crystalline hafnia", "design": {"dopant": "Sn", "codopant": "Mo", "share": 25}, "added_cations_1e14_per_cm2": {"Mo": 1.81, "Sn": 5.44}, "method": "Learned potentials made this structure. NEP89 quenched the two films, and PET-MAD relaxed them, and then, with every mass set to 25 u, melted the middle of the stack at 5000 K, held it at 3200 K for 4.5 ps, cooled it to 1400 K in 9 ps and then to 100 K, and relaxed it. r²SCAN at 500 eV (PAW, Γ point, dipole correction) then relaxed it for up to 12 steps, towards 0.12 eV/Å. Atoms tagged 0 stayed where the potentials put them, and those tagged 2 moved as one body. The undoped stacks' and crystalline oxides' values were calculated beforehand in the DFT code, with the same PAW files. A threshold shift is the vacuum step of a blank, which is the same stack with a layer of HfO₂, less this stack's.", "check_against_measurements": "This method missed its check: for six elements, differences between mean shifts were 0.32 V off, where 0.25 was allowed and predicting no change gives 0.44. That supports a large change's direction, and not its size. The other quantities are unchecked. No measured shift was compared for Mo. No measured shift was compared for Sn.", "limits": "There is no silicon channel, gate metal or fixed charge, and the layer was put at the interface by hand. The potentials have no explicit long-range electrostatics. PET-MAD's energies favour large dipoles more than r²SCAN's do, so it probably exaggerates differences between layers. The slab's free faces can set its gap. The melt's height is fixed by an assumed volume for each oxide, which the added thickness mostly repeats.", "note": "This is one small glass. Its step scatters from glass to glass by 0.6 to 1.2 V, depending on the layer, so only the mean of many is a prediction. A state's shares are as the DFT code divides it among the atoms, and another division would give other shares.", "zero_of_the_shifts": "The blank only adds HfO₂ to HfO₂, which should shift nothing, yet its vacuum step lies 0.26 ± 0.05 V from that of the stack with no layer, for an unknown cause. So the zero of these shifts is unsure by about that much, and those from the blank were mostly more negative than the measured ones. This layer's mean shift is negative from the blank and positive from the stack with no layer, so the calculation doesn't show which way it moves a threshold.", "threshold_shift_of_all_cells_V": {"mean": -0.128, "standard_error": 0.074, "cells": 120, "mean_from_the_stack_with_no_layer": 0.146}, "r2SCAN": {"vacuum_step_hafnia_less_silica_eV": -1.593, "slab_gap_eV": 2.475, "highest_filled_state_shares": {"O": 0.96, "Si": 0.0, "Hf": 0.04, "Mo": 0.0, "Sn": 0.0}, "lowest_empty_state_shares": {"O": 0.53, "Si": 0.0, "Hf": 0.03, "Mo": 0.11, "Sn": 0.33}, "threshold_shift_V": 0.033, "largest_force_left_eV_per_angstrom": 1.078, "dopants": {"Mo": {"effective_coordination_number": 3.71, "oxygen_bond_angstrom": 1.772, "share_of_its_oxygens_on_Si": 0.12, "share_of_its_oxygens_on_Hf": 0.25}, "Sn": {"effective_coordination_number": 4.94, "oxygen_bond_angstrom": 2.043, "share_of_its_oxygens_on_Si": 0.12, "share_of_its_oxygens_on_Hf": 0.71}}, "Si_O_Si_bridges": 46, "oxygens_on_one_Si": 4, "O_O_bonds": 0}, "structure_from_the_learned_potentials": {"cell_angstrom": [10.5, 10.5, 30.0], "elements": "O O Si O O O O Si Si O O Si O O O Si O O Si Si Si O O Si O O O Si O O Si Si O O O O O Si Si O O O Si Si O O Si O O Si O O O O O O O O O Si O Si Si O O O O Si Si O O Si O Hf O Hf O Hf Hf O O Hf Hf O O O O Hf O O O O O O O Hf O Hf O Hf O Hf O O Hf O O Hf O O O Hf O Hf O O O O O Hf O O O Hf O O O O Hf Hf O Hf Hf Hf O O O Hf O O O O O Hf O O Mo O O O O O O O O O Sn Sn Sn Sn O O O O Sn Sn O Mo O O", "tags": "01110100010100111001001000001100110001001010111011101010000110101111011111221112112122221122211211111212211122222222111112111212122112122221122211111111111111111111111111", "positions_angstrom": [[2.293, 9.936, 7.302], [7.914, 0.537, 10.178], [5.384, 9.022, 13.947], [6.059, 4.185, 10.363], [10.026, 10.475, 7.507], [10.188, 6.39, 12.136], [7.614, 9.796, 6.198], [3.198, 8.731, 6.707], [0.568, 2.601, 8.775], [4.923, 2.154, 12.096], [9.346, 1.275, 5.41], [4.343, 0.614, 11.806], [1.461, 1.271, 8.782], [9.196, 4.045, 5.541], [10.375, 3.104, 14.133], [6.54, 5.7, 9.871], [7.495, 6.431, 12.776], [6.15, 9.936, 8.354], [1.002, 10.329, 8.201], [8.956, 3.025, 13.354], [3.392, 6.002, 7.583], [3.493, 7.612, 7.86], [8.802, 4.232, 12.286], [0.441, 7.893, 5.907], [5.853, 1.203, 6.392], [0.282, 7.858, 7.548], [1.754, 5.787, 7.65], [6.083, 5.442, 6.849], [8.113, 5.843, 10.323], [5.254, 0.147, 10.564], [0.398, 6.431, 8.359], [9.341, 2.633, 6.33], [7.763, 3.084, 14.438], [3.51, 3.741, 10.944], [2.081, 8.043, 5.635], [0.166, 2.857, 7.233], [4.703, 9.292, 6.225], [2.733, 4.616, 9.878], [6.062, 10.117, 6.737], [10.09, 9.16, 5.326], [5.256, 4.862, 12.699], [6.029, 2.026, 8.853], [5.882, 6.378, 12.473], [9.2, 10.286, 6.102], [1.223, 9.411, 9.506], [1.394, 3.849, 9.382], [1.397, 9.854, 11.06], [9.614, 5.577, 7.763], [10.496, 0.164, 11.301], [5.007, 3.706, 11.555], [9.832, 2.29, 9.812], [6.267, 6.156, 8.292], [5.14, 7.54, 13.295], [4.55, 5.86, 6.382], [2.742, 0.248, 11.47], [10.116, 6.56, 5.395], [7.469, 5.895, 6.076], [5.995, 3.833, 6.853], [8.076, 2.392, 7.31], [6.404, 0.555, 9.528], [4.746, 10.214, 13.071], [9.087, 5.544, 6.186], [9.272, 1.184, 10.894], [3.85, 4.76, 8.553], [1.449, 8.345, 11.726], [2.233, 5.928, 10.769], [5.699, 6.69, 10.86], [0.949, 6.886, 11.221], [6.465, 2.39, 7.335], [8.824, 1.751, 12.33], [0.152, 6.866, 9.825], [8.693, 5.764, 11.876], [6.314, 4.496, 20.907], [8.197, 0.558, 20.547], [4.631, 0.484, 22.665], [8.123, 1.746, 24.244], [4.419, 4.088, 19.012], [1.178, 5.794, 20.509], [4.848, 0.062, 17.256], [6.369, 2.897, 24.673], [6.157, 6.334, 16.12], [6.473, 8.492, 19.405], [9.869, 4.331, 23.141], [2.916, 1.808, 20.198], [4.63, 5.734, 22.659], [9.876, 0.455, 24.618], [1.12, 0.489, 22.66], [4.625, 6.993, 24.241], [6.381, 1.843, 20.896], [6.286, 0.905, 16.196], [9.879, 8.146, 24.671], [8.126, 8.462, 22.858], [4.628, 8.46, 22.852], [6.463, 9.814, 21.028], [6.69, 3.645, 17.162], [4.624, 1.746, 24.244], [9.353, 5.519, 16.316], [4.526, 5.698, 20.461], [8.954, 0.688, 15.347], [6.371, 3.124, 19.269], [4.637, 9.671, 19.329], [1.121, 1.746, 24.242], [9.515, 2.899, 17.028], [1.12, 3.213, 22.851], [1.122, 6.997, 24.238], [2.738, 9.839, 20.993], [6.384, 6.986, 20.745], [9.819, 3.135, 19.209], [6.38, 0.455, 24.615], [4.623, 3.208, 22.849], [2.872, 5.704, 24.603], [9.876, 9.583, 23.144], [8.119, 5.739, 22.66], [2.872, 4.327, 23.138], [8.12, 3.212, 22.853], [1.114, 5.737, 22.658], [8.145, 4.484, 19.03], [2.852, 4.602, 21.081], [2.968, 7.038, 20.797], [9.914, 8.167, 18.605], [1.266, 7.133, 18.98], [2.873, 8.144, 24.669], [0.834, 1.737, 18.673], [4.652, 0.761, 20.552], [9.833, 4.561, 20.986], [6.374, 5.704, 24.617], [9.779, 7.062, 20.37], [6.373, 8.145, 24.674], [2.808, 8.468, 19.355], [6.379, 9.579, 23.146], [8.131, 0.488, 22.662], [1.048, 0.595, 20.482], [8.133, 5.894, 20.52], [6.372, 4.33, 23.143], [9.894, 1.867, 20.763], [9.871, 2.898, 24.671], [2.873, 0.454, 24.611], [8.125, 6.994, 24.245], [2.872, 2.895, 24.669], [3.133, 1.246, 17.361], [9.933, 9.905, 21.098], [1.125, 8.463, 22.847], [9.87, 5.705, 24.613], [2.876, 9.579, 23.144], [7.002, 9.204, 14.106], [3.138, 6.431, 16.282], [1.63, 7.167, 15.585], [8.727, 8.761, 16.728], [9.786, 8.803, 14.199], [0.483, 7.843, 16.777], [7.928, 6.966, 18.592], [0.97, 5.724, 14.748], [4.689, 9.081, 15.383], [4.617, 7.061, 18.832], [5.295, 1.494, 18.681], [2.062, 8.367, 14.479], [0.202, 4.098, 15.819], [2.66, 3.015, 18.462], [7.597, 5.489, 17.125], [7.757, 2.195, 16.214], [8.086, 1.877, 18.949], [6.096, 8.894, 17.471], [3.243, 8.94, 17.39], [0.97, 9.662, 18.933], [1.255, 0.451, 16.949], [4.731, 7.527, 16.787], [1.102, 4.284, 19.117], [8.545, 9.462, 15.132], [1.898, 3.49, 16.613], [8.3, 9.472, 19.23]]}, "structure_after_r2SCAN": {"cell_angstrom": [10.5, 10.5, 30.0], "elements": "O O Si O O O O Si Si O O Si O O O Si O O Si Si Si O O Si O O O Si O O Si Si O O O O O Si Si O O O Si Si O O Si O O Si O O O O O O O O O Si O Si Si O O O O Si Si O O Si O Hf O Hf O Hf Hf O O Hf Hf O O O O Hf O O O O O O O Hf O Hf O Hf O Hf O O Hf O O Hf O O O Hf O Hf O O O O O Hf O O O Hf O O O O Hf Hf O Hf Hf Hf O O O Hf O O O O O Hf O O Mo O O O O O O O O O Sn Sn Sn Sn O O O O Sn Sn O Mo O O", "tags": "01110100010100111001001000001100110001001010111011101010000110101111011111221112112122221122211211111212211122222222111112111212122112122221122211111111111111111111111111", "positions_angstrom": [[2.293, 9.936, 7.302], [7.885, 0.567, 10.219], [5.149, 8.935, 13.917], [6.022, 4.15, 10.34], [10.026, 10.475, 7.507], [10.172, 6.242, 12.139], [7.614, 9.796, 6.198], [3.198, 8.731, 6.707], [0.568, 2.601, 8.775], [4.872, 2.125, 12.084], [9.346, 1.275, 5.41], [4.285, 0.595, 11.78], [1.461, 1.271, 8.782], [9.196, 4.045, 5.541], [10.179, 3.238, 14.302], [6.523, 5.656, 9.856], [7.435, 6.522, 12.756], [6.15, 9.936, 8.354], [1.002, 10.329, 8.201], [8.818, 2.971, 13.455], [3.392, 6.002, 7.583], [3.493, 7.612, 7.86], [8.524, 4.243, 12.505], [0.441, 7.893, 5.907], [5.853, 1.203, 6.392], [0.282, 7.858, 7.548], [1.754, 5.787, 7.65], [6.083, 5.442, 6.849], [8.084, 5.755, 10.364], [5.237, 0.127, 10.571], [0.398, 6.431, 8.359], [9.341, 2.633, 6.33], [7.609, 2.696, 14.494], [3.483, 3.744, 10.948], [2.081, 8.043, 5.635], [0.166, 2.857, 7.233], [4.703, 9.292, 6.225], [2.724, 4.616, 9.868], [6.062, 10.117, 6.737], [10.09, 9.16, 5.326], [5.258, 4.832, 12.682], [6.029, 2.026, 8.853], [5.835, 6.357, 12.423], [9.2, 10.286, 6.102], [1.207, 9.389, 9.49], [1.387, 3.851, 9.378], [1.35, 9.821, 11.038], [9.614, 5.577, 7.763], [10.463, 0.142, 11.287], [4.981, 3.677, 11.539], [9.832, 2.297, 9.82], [6.267, 6.156, 8.292], [5.005, 7.48, 13.222], [4.55, 5.86, 6.382], [2.696, 0.216, 11.445], [10.116, 6.56, 5.395], [7.469, 5.895, 6.076], [5.995, 3.833, 6.853], [8.076, 2.392, 7.31], [6.39, 0.555, 9.531], [4.631, 10.182, 13.071], [9.087, 5.544, 6.186], [9.266, 1.193, 10.898], [3.85, 4.76, 8.553], [1.358, 8.315, 11.714], [2.208, 5.925, 10.758], [5.663, 6.655, 10.819], [0.898, 6.839, 11.215], [6.465, 2.39, 7.335], [8.895, 1.773, 12.358], [0.101, 6.85, 9.826], [8.623, 5.725, 11.926], [5.784, 4.055, 20.795], [7.706, 0.067, 20.38], [4.102, 0.034, 22.545], [7.594, 1.296, 24.124], [3.949, 3.678, 18.907], [0.645, 5.334, 20.344], [4.436, -0.245, 17.019], [5.84, 2.447, 24.553], [5.925, 5.919, 15.961], [5.91, 8.046, 19.313], [9.34, 3.881, 23.022], [2.375, 1.328, 19.998], [4.101, 5.283, 22.54], [9.347, 0.005, 24.498], [0.59, 0.039, 22.541], [4.096, 6.543, 24.121], [5.896, 1.365, 20.697], [5.873, 0.645, 16.113], [9.35, 7.696, 24.551], [7.597, 8.012, 22.738], [4.099, 8.01, 22.733], [5.913, 9.375, 20.863], [6.291, 3.262, 17.049], [4.095, 1.296, 24.124], [9.139, 5.464, 16.958], [4.011, 5.234, 20.369], [8.779, 0.199, 15.834], [5.842, 2.678, 19.147], [4.048, 9.252, 19.104], [0.592, 1.296, 24.123], [9.104, 2.867, 17.007], [0.591, 2.763, 22.732], [0.593, 6.546, 24.118], [2.272, 9.386, 20.887], [5.806, 6.561, 20.684], [9.291, 2.745, 19.135], [5.85, 0.005, 24.496], [4.094, 2.757, 22.729], [2.343, 5.254, 24.483], [9.347, 9.133, 23.025], [7.59, 5.289, 22.541], [2.342, 3.876, 23.019], [7.591, 2.762, 22.734], [0.585, 5.287, 22.538], [7.6, 4.026, 19.017], [2.333, 4.153, 20.94], [2.389, 6.573, 20.62], [9.296, 7.5, 18.355], [0.768, 6.632, 18.595], [2.344, 7.694, 24.549], [0.3, 1.187, 18.425], [4.126, 0.286, 20.415], [9.32, 4.121, 20.867], [5.845, 5.254, 24.497], [9.28, 6.554, 20.16], [5.844, 7.695, 24.555], [2.321, 7.991, 19.245], [5.85, 9.129, 23.027], [7.602, 0.038, 22.543], [0.504, 0.107, 20.444], [7.566, 5.454, 20.471], [5.843, 3.88, 23.024], [9.369, 1.398, 20.602], [9.342, 2.447, 24.551], [2.344, 0.004, 24.492], [7.596, 6.543, 24.125], [2.343, 2.445, 24.549], [2.572, 0.799, 16.982], [9.395, 9.446, 20.987], [0.596, 8.013, 22.727], [9.34, 5.255, 24.493], [2.347, 9.129, 23.024], [6.747, 9.146, 14.248], [2.872, 6.283, 15.97], [1.43, 7.349, 15.622], [8.217, 7.871, 16.474], [9.431, 8.528, 13.944], [0.064, 8.588, 16.392], [7.269, 6.508, 18.57], [0.453, 5.936, 15.169], [4.325, 8.849, 15.302], [4.144, 6.684, 18.653], [4.673, 1.13, 18.527], [1.839, 8.232, 14.291], [-0.037, 4.094, 16.061], [2.206, 2.593, 18.365], [7.234, 5.043, 17.121], [7.483, 1.785, 16.253], [7.603, 1.402, 18.697], [5.64, 8.569, 17.361], [2.486, 8.529, 17.135], [0.52, 9.134, 18.977], [0.994, -0.349, 17.26], [4.52, 7.113, 16.592], [0.585, 3.754, 19.046], [8.349, 9.048, 15.144], [1.725, 3.487, 16.643], [7.814, 8.95, 19.066]]}, "run_times": ["melt and quench of 2 cells with the learned potential PET-MAD, 64 runs (170 atoms): 3,435 to 5,877 s each on 4 vCPUs (AMD EPYC, Intel Xeon).", "r²SCAN relaxation, 128 runs (170 atoms): 149 to 1,060 s each on 16 vCPUs (AMD EPYC, Intel Xeon).", "HSE06 single point, 3 runs (170 atoms): 478 to 799 s each on 16 vCPUs (AMD EPYC, Intel Xeon)."]}